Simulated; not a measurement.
{"formula": "YMgCo4", "space_group": "F-43m", "property": "optical response and colour of a metal", "method": {"name": "r²SCAN", "program": "dft", "known_error": "In our tests on 21 metals, its reflectance near 633 nm missed the measured one by 4 percentage points in the median, but by 19 to 28 in copper, TiN and AuAl₂, and in an earlier test by 38 in VN."}, "notes": ["The spectrum is that of independent particles, without local fields or spin–orbit coupling. The free electrons' damping isn't calculated, but taken as 0.1 eV. The transitions between bands are smeared by 0.1 eV, and their lifetimes, which would smooth peaks and dips, are left out.", "A reflectance is a flat surface's at normal incidence, and the colour is that of its mirror reflection in daylight. They and ε are means over polarisations. The film is free-standing and has that mean ε, and the sunlight is AM1.5G. The sphere is far smaller than the wavelength, and a value for a range is a mean over photon energy.", "These are the figures of the magnetic order that is given, and can change much with that order. The plasma energy and colour can be far off if the moments are false.", "The lowest plasmon is taken as the first energy at which ε₁ rises through zero with an ε₂ under 2, or under 5 if that zero is sharp. The strongest peak of energy loss can lie far higher. Over 8 eV ε₁ often grazes zero, so the plasmon can be many eV wide, and another zero could have counted. Its energy hasn't been tested against measurement.", "The remaining notes are on the crystal's structure and ground state.", "r²SCAN puts the magnetic metals Cr, Fe and Co too low in energy beside many of their compounds, so one that has been made can seem unstable, most of all where that element is among its competing phases.", "r²SCAN can give a metal moments that are too large, or that the real one lacks, and can choose the wrong order."], "structure": {"cell": {"a": 7.02}, "sites": [["Y", "4a", 0, 0, 0], ["Mg", "4c", 0.25, 0.25, 0.25], ["Co", "16e", 0.6251, 0.6251, 0.6251]], "relaxed_in": "r²SCAN", "starting_structure": "a calculated one from the Open Quantum Materials Database"}, "values": {"unscreened_plasma_energy_of_free_electrons_eV": 4.09, "lowest_plasmon_eV": 13.96, "interband_onset_eV": null, "reflectance_percent": {"450 nm": 55, "550 nm": 61, "633 nm": 67, "650 nm": 68}, "permittivity_at_633_nm": {"ε1": -11, "ε2": 19}, "interband_ε2": {"0.5 eV": 57, "0.75 eV": 58, "1 eV": 53, "1.25 eV": 40, "1.5 eV": 31, "2 eV": 18, "3 eV": 9.7, "5 eV": 8.2}, "plasmonic_quality_−ε1/ε2_at_633_nm": 0.6, "colour_CIELAB": {"L*": 82, "a*": 2, "b*": 6, "C*": 6}, "sunlight_absorbed_by_an_opaque_piece_percent": 36, "daylight_through_a_10_nm_film_percent": 26, "absorption_of_a_small_sphere_in_water_um2_per_um3": {"400 to 700 nm": 19, "700 to 1350 nm": 3.9}, "mean_interband_ε2_from_800_to_2500_nm": 48}, "ground_state": {"method": "r²SCAN", "program": "dft", "energy_above_hull_meV_per_atom": 24, "magnetic_order": "ferromagnetic"}, "notes_on_the_results": {"notes": ["The mean ε₁ first rises through zero at 0.92 eV, but with an ε₂ of 50 that is too damped to count as a plasmon. The lowest zero that is sharp, or has little loss, is the plasmon at 13.96 eV.", "Up to 8 eV, the mean ε₂ of the transitions between bands has a local peak of 68 at 0.6 eV. It is already over 1 at 0.3 eV, the lowest energy that is looked at, so no onset is given. A clear window, in which it stays under 1 just above the plasmon, is looked for only where the plasmon lies under 5 eV.", "The absorption of a small sphere of it in water has no strong, clear peak between 0.5 and 5 eV, but rises to 64 μm² per μm³ by 5 eV. The sphere's plasmon needs ε₁ near −3.5 and a small ε₂."]}, "run_times": {"this_property": ["r²SCAN single point with independent-particle optics (6 atoms, 1,024 k-points, 101 bands, k·p interpolation between the k-points, spin-polarised): 68 s on 4 vCPUs (AMD EPYC)."]}}